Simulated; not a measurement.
{"formula": "ZrRuI6", "space_group": "P31m", "property": "band gap", "method": {"name": "HSE06, without phonons or spin–orbit coupling, but for the values that name the coupling", "program": "dft", "known_error": "In our tests on 13 compounds of Ru, Rh or Os without moments, to which it gave under 2.3 eV, HSE06's gap was always wider than the measured one, by 0.35 eV on average."}, "notes": ["The change that spin–orbit coupling makes to the gap is from HSE06 made self-consistent with it."], "values": {"band_gap_eV": 2.32, "gap_type": "indirect", "valence_top_at": "A", "conduction_bottom_at": "M", "least_direct_gap_eV": 2.42, "least_direct_gap_at": "M", "band_gap_with_spin_orbit_eV": 2.21, "least_direct_gap_with_spin_orbit_eV": 2.36}, "structure": {"cell": {"a": 7.156, "c": 6.488}, "sites": [["Zr", "1a", 0, 0, 0], ["Ru", "1a", 0, 0, 0.4599], ["I", "3c", 0.3083, 0, 0.7101], ["I", "3c", 0.6742, 0, 0.2412]], "relaxed_in": "r²SCAN+rVV10", "starting_structure": "a guess, made by putting other elements into another crystal's structure, and relaxing or resizing it with learned potentials"}, "ground_state": {"method": "r²SCAN+rVV10", "program": "dft", "energy_above_hull_meV_per_atom": 0, "band_gap_eV": 1.38, "band_gap_with_spin_orbit_eV": 1.34, "magnetic_order": "none"}, "run_times": {"this_property": ["HSE06 single point with band energies, 2 runs (8 atoms, bands at 2 k-points): 27 s (3×3×3 k-mesh) and 99 s (80 k-points) on 16 vCPUs (Intel Xeon).", "HSE06+SOC single point with band energies (8 atoms, 3×3×3 k-mesh, bands at 2 k-points): 3.1 min on 32 vCPUs (Intel Xeon).", "Together these used 2.2 vCPU-hours."]}}